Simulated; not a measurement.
{"series": "MoBr* → Mo* + Br* on Mo₃Si(110)", "what_changes": "the layer that covers the face", "about": "These values are gathered from the members' own records, and the series may have further members that aren't given here. A pair of members is compared in the methods that have both. The methods disagree on it if two put it in opposite orders, each by more than any stated margin, and it's otherwise too close to tell if one is within that margin. Signs are counted likewise. A percentage is null where the mean size is within the margin. Agreement between methods doesn't show that they're right.", "quantities": [{"quantity": "the top above the reactants, in eV", "methods_and_checks": ["Plane-wave PAW DFT. rev-vdW-DF2 made the structures and vibrations, from starts that learned potentials proposed, and r²SCAN+rVV10, optB88-vdW and RPBE are single points on those structures. optB88-vdW is close kin to rev-vdW-DF2, so their agreement shows little. RPBE has no dispersion, so it binds large fragments too weakly, to the slab and to each other. A star marks what is adsorbed. Energies are electronic, with no zero-point energy unless they say so. PET-MAD ran with D3 dispersion. A covered cell keeps its whole layer, and no barrier to getting through that is counted. Against 15 barriers of small molecules on Ru, Rh, Ir and NiAl, derived from measurements (three are those of functionals that match molecular beams, one of them RPBE), the mean absolute error was 0.41 eV (46% of the mean size) in rev-vdW-DF2, 0.50 (55%) in r²SCAN+rVV10, 0.35 (39%) in optB88-vdW and 0.16 (18%) in RPBE. On average rev-vdW-DF2 put the 7 from the gas 0.56 eV (77%) too low, the 5 splittings on the surface 0.29 eV (31%) too low and the 3 recombinations 0.28 eV (22%) too high. In rev-vdW-DF2, 29 differences between them of over 0.2 eV (0.87 on average) were 58% off, and 86% had the right sign. So rev-vdW-DF2 missed our pass mark (0.2 eV and 25%, with differences under 50% off and 85% right in sign). RPBE met it. Trends between faces are barely tested. No measured case had a halogen, a precursor or a large ligand, or was on Mo or a silicide. That check is of clean faces. Among spectators only two values were checked, water's binding among O on Ru and CO's barrier to burning among O on Rh (with 0.44 of a layer, against the measured 0.5), and the mean absolute error was 0.18 eV (20% of the mean size) in rev-vdW-DF2, 0.33 (37%) in r²SCAN+rVV10, 0.18 (21%) in optB88-vdW and 0.27 (30%) in RPBE. These are too few for a pass."], "members": [{"member": "none", "rev-vdW-DF2": 0.85, "r²SCAN+rVV10": 0.96, "optB88-vdW": 0.86, "RPBE": 1.03}, {"member": "Si*, 20 in the cell, or 14.8 a nm²", "note": "Its own record lists doubts. ", "rev-vdW-DF2": 0.77, "r²SCAN+rVV10": 0.75, "optB88-vdW": 0.8, "RPBE": 0.64}], "agreement": {"margin": 0.05, "all methods but RPBE": {"on_each_member's_sign": {"agree": 2, "disagree": 0}, "on_each_pair's_order": {"agree": 1, "disagree": 0}}, "all methods": {"on_each_member's_sign": {"agree": 2, "disagree": 0}, "on_each_pair's_order": {"agree": 1, "disagree": 0}}, "r²SCAN+rVV10 against rev-vdW-DF2": {"on_each_member's_sign": {"agree": 2, "disagree": 0}, "on_each_pair's_order": {"agree": 1, "disagree": 0}, "mean_difference": 0.045, "mean_absolute_difference_as_percent_of_the_mean_size": 8.0, "mean_absolute_difference_in_changes_between_members_as_percent_of_their_mean_size": 162.5}, "optB88-vdW against rev-vdW-DF2": {"on_each_member's_sign": {"agree": 2, "disagree": 0}, "on_each_pair's_order": {"agree": 1, "disagree": 0}, "mean_difference": 0.02, "mean_absolute_difference_as_percent_of_the_mean_size": 2.5, "mean_absolute_difference_in_changes_between_members_as_percent_of_their_mean_size": 25.0}, "RPBE against rev-vdW-DF2": {"on_each_member's_sign": {"agree": 2, "disagree": 0}, "on_each_pair's_order": {"agree": 1, "disagree": 0}, "mean_difference": 0.025, "mean_absolute_difference_as_percent_of_the_mean_size": 19.1, "mean_absolute_difference_in_changes_between_members_as_percent_of_their_mean_size": 387.5}}}]}